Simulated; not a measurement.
{"material": "amorphous Hf₀.₆Be₀.₄O₁.₆ on 4H-SiC", "family": "amorphous insulators on GaN and silicon carbide", "design": {"channel": "4H-SiC", "host": "Hf", "guest": "Be", "share": 0.4, "nitrogen": 0}, "what": "one periodic stack of amorphous Hf₀.₆Be₀.₄O₁.₆ and 4H-SiC(0001), with two interfaces", "formula": "Be16Hf24C120H24O76Si120", "method": "Quenched from the melt with the learned potential PET-MAD, and partly relaxed in r²SCAN with the channel's inner planes held. The barriers use this stack's line-up, HSE06 edges for the channel, and dielectric-dependent PBE0 edges for the vibrating glass. The channel is two mirrored halves, whose backs are capped with hydrogen and face each other across a gap.", "check_against_measurements": {"summary": "Barriers for holes were compared with 18 photoemission values from three groups, mostly of simple oxides on GaN. A change of insulator within one group's values was 0.63 eV off, against 1.03 eV for predicting no change, but among the metal oxides alone it was hardly better than predicting no change. Barriers for electrons failed the same check (1.6 eV off, no better than no change), and oxynitrides, the interface's own dipole and the other properties are unchecked.", "properties": {"barrier for holes": {"bar": "missed, with an error in a change of 0.63 eV, where 0.5 was allowed and predicting no change gives 1.03", "least_change_taken_as_resolved": "0.65 eV"}}, "failed": {"barrier for electrons": "an error in a change of 1.63 eV, against a bar of 0.50 and 1.60 for predicting no change"}}, "known_limit": "Against 12 measured cases on GaN and SiC, ten of this method's conduction edges were within about 0.8 eV, as often high as low. MgO's was about 3 eV too low, and that of an oxide of Al and Ti 1.5 eV too high. So a change in the barrier for electrons between insulators was no better than predicting none.", "caveats": ["By our own rule, a cell is partly crystallised if its cations' strongest Bragg peak is over half a perfect crystal's. Glassy ones have 0.15 to 0.4 of it, and some lie between.", "The hybrid's gaps of these glasses can miss those of real films by about 2 eV either way. Silica's is 9.9 eV against a measured 8.9 (Afanas'ev and Stesmans, 2000), and MgO's barriers on GaN are 2.3 eV for holes and 0.1 for electrons, against a measured 1.2 and 2.8 (Supardan and colleagues, 2019)."], "against_photoemission": "This very pair wasn't compared. In the check's HfO₂ on 4H-SiC, the insulator's conduction edge over the channel's valence edge is 0.23 eV above one group's measured value, and the barrier for holes is 0.57 eV above one group's measured value. This design may miss by another amount.", "quench_ps": 14.1, "partly_crystallised": false, "strongest_bragg_peak_of_the_cations": 0.234, "barriers_ev": {"electrons": 0.878, "holes": 2.305}, "r2scan_gap_at_one_k_point_ev": 3.126, "largest_force_left_ev_angstrom": 0.108, "structure_from_learned_potential": {"lattice_angstrom": [[9.228, 5.328, 0.0], [-9.228, 5.328, 0.0], [0.0, 0.0, 43.587]], "sites_fractional": [["Si", 0.9967, 0.4973, 0.6291], ["Si", 0.1689, 0.8313, 0.6277], ["Si", 0.0042, 0.9963, 0.6293], ["Si", 0.1679, 0.3332, 0.6296], ["Si", 0.3322, 0.6639, 0.6285], ["Si", 0.3347, 0.1674, 0.6287], ["Si", 0.5034, 0.5012, 0.6284], ["Si", 0.6731, 0.8283, 0.6277], ["Si", 0.5045, 0.9986, 0.6304], ["Si", 0.6699, 0.3318, 0.6296], ["Si", 0.833, 0.6594, 0.6286], ["Si", 0.8341, 0.1616, 0.6292], ["C", 0.166, 0.663, 0.6144], ["C", 0.3375, 0.0006, 0.6151], ["C", 0.1675, 0.1665, 0.6147], ["C", 0.3347, 0.4983, 0.6145], ["C", 0.5029, 0.8308, 0.6156], ["C", 0.5019, 0.3332, 0.6151], ["C", 0.6688, 0.6628, 0.6134], ["C", 0.837, 0.9971, 0.6144], ["C", 0.6683, 0.1641, 0.6149], ["C", 0.8344, 0.497, 0.6135], ["C", 0.9999, 0.8288, 0.6144], ["C", 0.0007, 0.3316, 0.6156], ["Si", 0.1661, 0.6657, 0.571], ["Si", 0.3346, 0.0006, 0.5714], ["Si", 0.1666, 0.1668, 0.5712], ["Si", 0.3335, 0.4995, 0.571], ["Si", 0.5005, 0.8332, 0.5715], ["Si", 0.5004, 0.3334, 0.5713], ["Si", 0.6669, 0.6658, 0.5705], ["Si", 0.8342, 0.9996, 0.5711], ["Si", 0.6668, 0.1662, 0.5715], ["Si", 0.8336, 0.4995, 0.5708], ["Si", 0.9995, 0.8324, 0.5711], ["Si", 0.9999, 0.333, 0.5715], ["C", 0.1667, 0.5, 0.5566], ["C", 0.3333, 0.8333, 0.5566], ["C", 0.1667, 1.0, 0.5566], ["C", 0.3333, 0.3333, 0.5566], ["C", 0.5, 0.6667, 0.5566], ["C", 0.5, 0.1667, 0.5566], ["C", 0.6667, 0.5, 0.5566], ["C", 0.8333, 0.8333, 0.5566], ["C", 0.6667, 1.0, 0.5566], ["C", 0.8333, 0.3333, 0.5566], ["C", 0.0, 0.6667, 0.5566], ["C", 0.0, 0.1667, 0.5566], ["Si", 0.1667, 0.5, 0.5132], ["Si", 0.3333, 0.8333, 0.5132], ["Si", 0.1667, 1.0, 0.5132], ["Si", 0.3333, 0.3333, 0.5132], ["Si", 0.5, 0.6667, 0.5132], ["Si", 0.5, 0.1667, 0.5132], ["Si", 0.6667, 0.5, 0.5132], ["Si", 0.8333, 0.8333, 0.5132], ["Si", 0.6667, 1.0, 0.5132], ["Si", 0.8333, 0.3333, 0.5132], ["Si", 0.0, 0.6667, 0.5132], ["Si", 0.0, 0.1667, 0.5132], ["C", 0.1667, 0.6667, 0.4987], ["C", 0.3333, 0.0, 0.4987], ["C", 0.1667, 0.1667, 0.4987], ["C", 0.3333, 0.5, 0.4987], ["C", 0.5, 0.8333, 0.4987], ["C", 0.5, 0.3333, 0.4987], ["C", 0.6667, 0.6667, 0.4987], ["C", 0.8333, 0.0, 0.4987], ["C", 0.6667, 0.1667, 0.4987], ["C", 0.8333, 0.5, 0.4987], ["C", 0.0, 0.8333, 0.4987], ["C", 0.0, 0.3333, 0.4987], ["Si", 0.1667, 0.6667, 0.4554], ["Si", 0.3333, 0.0, 0.4554], ["Si", 0.1667, 0.1667, 0.4554], ["Si", 0.3333, 0.5, 0.4554], ["Si", 0.5, 0.8333, 0.4554], ["Si", 0.5, 0.3333, 0.4554], ["Si", 0.6667, 0.6667, 0.4554], ["Si", 0.8333, 0.0, 0.4554], ["Si", 0.6667, 0.1667, 0.4554], ["Si", 0.8333, 0.5, 0.4554], ["Si", 0.0, 0.8333, 0.4554], ["Si", 0.0, 0.3333, 0.4554], ["C", 1.0, 0.5, 0.4411], ["C", 0.1667, 0.8333, 0.4411], ["C", 0.0, 0.0, 0.4411], ["C", 0.1667, 0.3333, 0.4411], ["C", 0.3333, 0.6667, 0.4411], ["C", 0.3333, 0.1667, 0.4411], ["C", 0.5, 0.5, 0.4411], ["C", 0.6667, 0.8333, 0.4411], ["C", 0.5, 1.0, 0.4411], ["C", 0.6667, 0.3333, 0.4411], ["C", 0.8333, 0.6667, 0.4411], ["C", 0.8333, 0.1667, 0.4411], ["Si", 1.0, 0.5, 0.3977], ["Si", 0.1667, 0.8333, 0.3977], ["Si", 0.0, 0.0, 0.3977], ["Si", 0.1667, 0.3333, 0.3977], ["Si", 0.3333, 0.6667, 0.3977], ["Si", 0.3333, 0.1667, 0.3977], ["Si", 0.5, 0.5, 0.3977], ["Si", 0.6667, 0.8333, 0.3977], ["Si", 0.5, 1.0, 0.3977], ["Si", 0.6667, 0.3333, 0.3977], ["Si", 0.8333, 0.6667, 0.3977], ["Si", 0.8333, 0.1667, 0.3977], ["C", 0.1667, 0.6667, 0.3832], ["C", 0.3333, 0.0, 0.3832], ["C", 0.1667, 0.1667, 0.3832], ["C", 0.3333, 0.5, 0.3832], ["C", 0.5, 0.8333, 0.3832], ["C", 0.5, 0.3333, 0.3832], ["C", 0.6667, 0.6667, 0.3832], ["C", 0.8333, 0.0, 0.3832], ["C", 0.6667, 0.1667, 0.3832], ["C", 0.8333, 0.5, 0.3832], ["C", 0.0, 0.8333, 0.3832], ["C", 0.0, 0.3333, 0.3832], ["H", 0.1667, 0.6667, 0.3586], ["H", 0.3333, 0.0, 0.3586], ["H", 0.1667, 0.1667, 0.3586], ["H", 0.3333, 0.5, 0.3586], ["H", 0.5, 0.8333, 0.3586], ["H", 0.5, 0.3333, 0.3586], ["H", 0.6667, 0.6667, 0.3586], ["H", 0.8333, 0.0, 0.3586], ["H", 0.6667, 0.1667, 0.3586], ["H", 0.8333, 0.5, 0.3586], ["H", 0.0, 0.8333, 0.3586], ["H", 0.0, 0.3333, 0.3586], ["Si", 0.0018, 0.5059, 0.9999], ["Si", 0.1652, 0.8332, 0.9985], ["Si", 0.0023, 0.0075, 0.0032], ["Si", 0.1685, 0.3403, 1.0], ["Si", 0.3344, 0.6751, 0.9985], ["Si", 0.3326, 0.1806, 0.9973], ["Si", 0.5038, 0.5113, 0.9994], ["Si", 0.6711, 0.8436, 0.0019], ["Si", 0.5042, 0.0051, 0.9991], ["Si", 0.6654, 0.3389, 0.998], ["Si", 0.8366, 0.6712, 1.0], ["Si", 0.8331, 0.1748, 0.0015], ["C", 0.1673, 0.6708, 0.0147], ["C", 0.3333, 0.0067, 0.0108], ["C", 0.1692, 0.1751, 0.0152], ["C", 0.3356, 0.5075, 0.0133], ["C", 0.5014, 0.8381, 0.0147], ["C", 0.5012, 0.3414, 0.0132], ["C", 0.6711, 0.6741, 0.014], ["C", 0.8352, 0.0083, 0.0159], ["C", 0.6655, 0.1731, 0.0144], ["C", 0.8334, 0.5032, 0.0137], ["C", 0.0021, 0.8369, 0.0144], ["C", 0.002, 0.3399, 0.0143], ["Si", 0.1668, 0.6673, 0.0576], ["Si", 0.3331, 0.0012, 0.0563], ["Si", 0.1679, 0.1687, 0.058], ["Si", 0.3337, 0.5013, 0.0572], ["Si", 0.4997, 0.8339, 0.0578], ["Si", 0.5001, 0.3345, 0.057], ["Si", 0.6674, 0.6675, 0.0578], ["Si", 0.8332, 0.0015, 0.0586], ["Si", 0.6659, 0.1678, 0.0576], ["Si", 0.8331, 0.5002, 0.0574], ["Si", 0.0006, 0.8333, 0.0578], ["Si", 0.0006, 0.3347, 0.0578], ["C", 0.1667, 0.5, 0.0721], ["C", 0.3333, 0.8333, 0.0721], ["C", 0.1667, 1.0, 0.0721], ["C", 0.3333, 0.3333, 0.0721], ["C", 0.5, 0.6667, 0.0721], ["C", 0.5, 0.1667, 0.0721], ["C", 0.6667, 0.5, 0.0721], ["C", 0.8333, 0.8333, 0.0721], ["C", 0.6667, 1.0, 0.0721], ["C", 0.8333, 0.3333, 0.0721], ["C", 0.0, 0.6667, 0.0721], ["C", 0.0, 0.1667, 0.0721], ["Si", 0.1667, 0.5, 0.1155], ["Si", 0.3333, 0.8333, 0.1155], ["Si", 0.1667, 1.0, 0.1155], ["Si", 0.3333, 0.3333, 0.1155], ["Si", 0.5, 0.6667, 0.1155], ["Si", 0.5, 0.1667, 0.1155], ["Si", 0.6667, 0.5, 0.1155], ["Si", 0.8333, 0.8333, 0.1155], ["Si", 0.6667, 1.0, 0.1155], ["Si", 0.8333, 0.3333, 0.1155], ["Si", 0.0, 0.6667, 0.1155], ["Si", 0.0, 0.1667, 0.1155], ["C", 0.1667, 0.6667, 0.13], ["C", 0.3333, 0.0, 0.13], ["C", 0.1667, 0.1667, 0.13], ["C", 0.3333, 0.5, 0.13], ["C", 0.5, 0.8333, 0.13], ["C", 0.5, 0.3333, 0.13], ["C", 0.6667, 0.6667, 0.13], ["C", 0.8333, 0.0, 0.13], ["C", 0.6667, 0.1667, 0.13], ["C", 0.8333, 0.5, 0.13], ["C", 0.0, 0.8333, 0.13], ["C", 0.0, 0.3333, 0.13], ["Si", 0.1667, 0.6667, 0.1733], ["Si", 0.3333, 0.0, 0.1733], ["Si", 0.1667, 0.1667, 0.1733], ["Si", 0.3333, 0.5, 0.1733], ["Si", 0.5, 0.8333, 0.1733], ["Si", 0.5, 0.3333, 0.1733], ["Si", 0.6667, 0.6667, 0.1733], ["Si", 0.8333, 0.0, 0.1733], ["Si", 0.6667, 0.1667, 0.1733], ["Si", 0.8333, 0.5, 0.1733], ["Si", 0.0, 0.8333, 0.1733], ["Si", 0.0, 0.3333, 0.1733], ["C", 1.0, 0.5, 0.1876], ["C", 0.1667, 0.8333, 0.1876], ["C", 0.0, 0.0, 0.1876], ["C", 0.1667, 0.3333, 0.1876], ["C", 0.3333, 0.6667, 0.1876], ["C", 0.3333, 0.1667, 0.1876], ["C", 0.5, 0.5, 0.1876], ["C", 0.6667, 0.8333, 0.1876], ["C", 0.5, 1.0, 0.1876], ["C", 0.6667, 0.3333, 0.1876], ["C", 0.8333, 0.6667, 0.1876], ["C", 0.8333, 0.1667, 0.1876], ["Si", 1.0, 0.5, 0.2311], ["Si", 0.1667, 0.8333, 0.2311], ["Si", 0.0, 0.0, 0.2311], ["Si", 0.1667, 0.3333, 0.2311], ["Si", 0.3333, 0.6667, 0.2311], ["Si", 0.3333, 0.1667, 0.2311], ["Si", 0.5, 0.5, 0.2311], ["Si", 0.6667, 0.8333, 0.2311], ["Si", 0.5, 1.0, 0.2311], ["Si", 0.6667, 0.3333, 0.2311], ["Si", 0.8333, 0.6667, 0.2311], ["Si", 0.8333, 0.1667, 0.2311], ["C", 0.1667, 0.6667, 0.2455], ["C", 0.3333, 0.0, 0.2455], ["C", 0.1667, 0.1667, 0.2455], ["C", 0.3333, 0.5, 0.2455], ["C", 0.5, 0.8333, 0.2455], ["C", 0.5, 0.3333, 0.2455], ["C", 0.6667, 0.6667, 0.2455], ["C", 0.8333, 0.0, 0.2455], ["C", 0.6667, 0.1667, 0.2455], ["C", 0.8333, 0.5, 0.2455], ["C", 0.0, 0.8333, 0.2455], ["C", 0.0, 0.3333, 0.2455], ["H", 0.1667, 0.6667, 0.2701], ["H", 0.3333, 0.0, 0.2701], ["H", 0.1667, 0.1667, 0.2701], ["H", 0.3333, 0.5, 0.2701], ["H", 0.5, 0.8333, 0.2701], ["H", 0.5, 0.3333, 0.2701], ["H", 0.6667, 0.6667, 0.2701], ["H", 0.8333, 0.0, 0.2701], ["H", 0.6667, 0.1667, 0.2701], ["H", 0.8333, 0.5, 0.2701], ["H", 0.0, 0.8333, 0.2701], ["H", 0.0, 0.3333, 0.2701], ["Hf", 0.0865, 0.0714, 0.8049], ["O", 0.6055, 0.8309, 0.9091], ["O", 0.0141, 0.6679, 0.845], ["O", 0.5113, 0.5177, 0.6674], ["Be", 0.8814, 0.7115, 0.8303], ["Hf", 0.5039, 0.6942, 0.7497], ["O", 0.3302, 0.8384, 0.9099], ["O", 0.3262, 0.2172, 0.9607], ["Hf", 0.4388, 0.0169, 0.8159], ["O", 0.3269, 0.1765, 0.6668], ["O", 0.6267, 0.5329, 0.909], ["O", 0.5926, 0.8963, 0.7687], ["O", 0.8783, 0.9687, 0.7225], ["O", 0.6393, 0.6917, 0.7815], ["Be", 0.1293, 0.829, 0.8252], ["O", 0.9009, 0.13, 0.9155], ["O", 0.838, 0.7606, 0.8612], ["O", 0.0122, 0.8203, 0.727], ["O", 0.1755, 0.8378, 0.6648], ["Hf", 0.012, 0.3475, 0.9325], ["O", 0.9997, 0.5105, 0.9616], ["O", 0.3312, 0.6925, 0.9617], ["O", 0.8695, 0.0196, 0.8141], ["O", 0.0023, 0.8524, 0.8104], ["Hf", 0.6683, 0.8649, 0.8108], ["O", 0.1837, 0.2763, 0.9056], ["O", 0.1598, 0.6808, 0.7202], ["Be", 0.643, 0.0681, 0.7575], ["O", 0.6868, 0.4724, 0.7666], ["Be", 0.289, 0.7915, 0.9444], ["Hf", 0.3742, 0.0366, 0.8858], ["O", 0.3922, 0.5441, 0.8965], ["O", 0.0139, 0.3697, 0.7316], ["O", 0.1203, 0.4866, 0.8987], ["O", 0.7223, 0.581, 0.8223], ["O", 0.6889, 0.8584, 0.9641], ["Be", 0.6839, 0.6566, 0.6808], ["O", 0.8496, 0.3594, 0.9116], ["O", 0.2492, 0.587, 0.8439], ["O", 0.9873, 0.653, 0.9092], ["O", 0.6898, 0.812, 0.6655], ["O", 0.6576, 0.3417, 0.9603], ["Hf", 0.4178, 0.7422, 0.8816], ["Be", 0.4961, 0.0344, 0.7004], ["Be", 0.0581, 0.7062, 0.7402], ["O", 0.013, 0.6132, 0.7712], ["O", 0.2025, 0.9461, 0.8524], ["Be", 0.9934, 0.2768, 0.7613], ["O", 0.1663, 0.3477, 0.9619], ["O", 0.6839, 0.3439, 0.6662], ["O", 0.4917, 0.36, 0.7257], ["O", 0.6418, 0.0376, 0.8206], ["O", 0.4264, 0.9073, 0.8565], ["O", 0.2513, 0.8231, 0.8047], ["Hf", 0.8557, 0.2159, 0.8165], ["O", 0.8964, 0.8644, 0.9143], ["Hf", 0.0217, 0.8184, 0.883], ["Hf", 0.4025, 0.1689, 0.7501], ["Hf", 0.8447, 0.4151, 0.763], ["O", 0.588, 0.1187, 0.9058], ["Hf", 0.221, 0.3945, 0.8629], ["O", 0.758, 0.3354, 0.8125], ["O", 0.5271, 0.1119, 0.7725], ["O", 0.8319, 0.1397, 0.6664], ["O", 0.1936, 0.1545, 0.7204], ["O", 0.521, 0.9984, 0.9621], ["O", 0.9696, 0.3318, 0.8527], ["O", 0.7229, 0.4189, 0.8687], ["O", 0.3176, 0.6519, 0.6661], ["Hf", 0.6077, 0.5713, 0.8605], ["Be", 0.6769, 0.5727, 0.7896], ["O", 0.0213, 0.9903, 0.6665], ["Hf", 0.6793, 0.0263, 0.9321], ["Be", 0.6537, 0.3169, 0.8399], ["Hf", 0.9562, 0.4906, 0.8746], ["O", 0.0069, 0.0151, 0.9666], ["O", 0.3312, 0.6208, 0.7754], ["Be", 0.8579, 0.8066, 0.7242], ["O", 0.8458, 0.6722, 0.9615], ["O", 0.8301, 0.1837, 0.964], ["Be", 0.997, 0.6581, 0.9464], ["O", 0.4959, 0.1793, 0.845], ["O", 0.048, 0.1614, 0.7667], ["Hf", 0.1781, 0.606, 0.8008], ["O", 0.5688, 0.7398, 0.848], ["O", 0.5152, 0.5355, 0.9613], ["O", 0.6322, 0.0749, 0.7208], ["O", 0.5315, 0.7952, 0.7094], ["Hf", 0.7082, 0.7219, 0.934], ["O", 0.1519, 0.8007, 0.9605], ["O", 0.1781, 0.9968, 0.9068], ["Hf", 0.7251, 0.9841, 0.6964], ["Hf", 0.0539, 0.0715, 0.9252], ["Hf", 0.1321, 0.511, 0.7002], ["Be", 0.0348, 0.0948, 0.7351], ["Hf", 0.6518, 0.3355, 0.9145], ["O", 0.9811, 0.495, 0.6675], ["Hf", 0.3408, 0.3428, 0.6946], ["O", 0.5183, 0.9953, 0.6678], ["O", 0.4367, 0.2518, 0.904], ["O", 0.3589, 0.0279, 0.7161], ["Hf", 0.381, 0.3815, 0.9279], ["O", 0.8103, 0.6346, 0.6663], ["O", 0.8038, 0.4667, 0.7194], ["Be", 0.6754, 0.4973, 0.7306], ["O", 0.1801, 0.3488, 0.6679], ["O", 0.4161, 0.4291, 0.8469], ["O", 0.2811, 0.1062, 0.7871], ["O", 0.8085, 0.196, 0.7676], ["Be", 0.426, 0.6646, 0.6902], ["O", 0.7022, 0.6629, 0.7186], ["O", 0.025, 0.3869, 0.7914], ["Be", 0.8149, 0.4715, 0.6826], ["O", 0.1372, 0.2157, 0.8364], ["O", 0.3447, 0.5288, 0.7141], ["Hf", 0.1559, 0.9624, 0.6944]]}, "structure_after_r2scan": {"lattice_angstrom": [[9.228, 5.328, 0.0], [-9.228, 5.328, 0.0], [0.0, 0.0, 43.587]], "sites_fractional": [["Si", 0.9939, 0.4947, 0.6289], ["Si", 0.1664, 0.8288, 0.6277], ["Si", 0.0014, 0.9939, 0.6291], ["Si", 0.1651, 0.3302, 0.6294], ["Si", 0.3289, 0.6608, 0.6285], ["Si", 0.3322, 0.1645, 0.6285], ["Si", 0.5005, 0.4978, 0.6281], ["Si", 0.6697, 0.8255, 0.6277], ["Si", 0.5017, 0.9957, 0.6303], ["Si", 0.667, 0.3289, 0.6295], ["Si", 0.8305, 0.6575, 0.6285], ["Si", 0.8311, 0.1588, 0.6293], ["C", 0.1636, 0.6609, 0.6144], ["C", 0.3351, 0.998, 0.6151], ["C", 0.1652, 0.164, 0.6146], ["C", 0.3324, 0.496, 0.6145], ["C", 0.5001, 0.8281, 0.6156], ["C", 0.4995, 0.3303, 0.6149], ["C", 0.6663, 0.6606, 0.6134], ["C", 0.8345, 0.9948, 0.6144], ["C", 0.666, 0.1619, 0.6149], ["C", 0.8318, 0.4949, 0.6135], ["C", 0.9978, 0.8267, 0.6144], ["C", 0.9981, 0.3291, 0.6157], ["Si", 0.1656, 0.6653, 0.571], ["Si", 0.3342, 0.0002, 0.5714], ["Si", 0.1662, 0.1664, 0.5712], ["Si", 0.3332, 0.4991, 0.5711], ["Si", 0.5001, 0.8326, 0.5715], ["Si", 0.4999, 0.3328, 0.5713], ["Si", 0.6666, 0.6654, 0.5705], ["Si", 0.8336, 0.9991, 0.5711], ["Si", 0.6664, 0.1658, 0.5715], ["Si", 0.8333, 0.4993, 0.5708], ["Si", 0.9991, 0.8318, 0.5711], ["Si", 0.9994, 0.3325, 0.5715], ["C", 0.1667, 0.5, 0.5566], ["C", 0.3333, 0.8333, 0.5566], ["C", 0.1667, 1.0, 0.5566], ["C", 0.3333, 0.3333, 0.5566], ["C", 0.5, 0.6667, 0.5566], ["C", 0.5, 0.1667, 0.5566], ["C", 0.6667, 0.5, 0.5566], ["C", 0.8333, 0.8333, 0.5566], ["C", 0.6667, 1.0, 0.5566], ["C", 0.8333, 0.3333, 0.5566], ["C", 0.0, 0.6667, 0.5566], ["C", 0.0, 0.1667, 0.5566], ["Si", 0.1667, 0.5, 0.5132], ["Si", 0.3333, 0.8333, 0.5132], ["Si", 0.1667, 1.0, 0.5132], ["Si", 0.3333, 0.3333, 0.5132], ["Si", 0.5, 0.6667, 0.5132], ["Si", 0.5, 0.1667, 0.5132], ["Si", 0.6667, 0.5, 0.5132], ["Si", 0.8333, 0.8333, 0.5132], ["Si", 0.6667, 1.0, 0.5132], ["Si", 0.8333, 0.3333, 0.5132], ["Si", 0.0, 0.6667, 0.5132], ["Si", 0.0, 0.1667, 0.5132], ["C", 0.1667, 0.6667, 0.4987], ["C", 0.3333, 0.0, 0.4987], ["C", 0.1667, 0.1667, 0.4987], ["C", 0.3333, 0.5, 0.4987], ["C", 0.5, 0.8333, 0.4987], ["C", 0.5, 0.3333, 0.4987], ["C", 0.6667, 0.6667, 0.4987], ["C", 0.8333, 0.0, 0.4987], ["C", 0.6667, 0.1667, 0.4987], ["C", 0.8333, 0.5, 0.4987], ["C", 0.0, 0.8333, 0.4987], ["C", 0.0, 0.3333, 0.4987], ["Si", 0.1667, 0.6667, 0.4554], ["Si", 0.3333, 0.0, 0.4554], ["Si", 0.1667, 0.1667, 0.4554], ["Si", 0.3333, 0.5, 0.4554], ["Si", 0.5, 0.8333, 0.4554], ["Si", 0.5, 0.3333, 0.4554], ["Si", 0.6667, 0.6667, 0.4554], ["Si", 0.8333, 0.0, 0.4554], ["Si", 0.6667, 0.1667, 0.4554], ["Si", 0.8333, 0.5, 0.4554], ["Si", 0.0, 0.8333, 0.4554], ["Si", 0.0, 0.3333, 0.4554], ["C", 1.0, 0.5, 0.4411], ["C", 0.1667, 0.8333, 0.4411], ["C", 0.0, 0.0, 0.4411], ["C", 0.1667, 0.3333, 0.4411], ["C", 0.3333, 0.6667, 0.4411], ["C", 0.3333, 0.1667, 0.4411], ["C", 0.5, 0.5, 0.4411], ["C", 0.6667, 0.8333, 0.4411], ["C", 0.5, 1.0, 0.4411], ["C", 0.6667, 0.3333, 0.4411], ["C", 0.8333, 0.6667, 0.4411], ["C", 0.8333, 0.1667, 0.4411], ["Si", 1.0, 0.5, 0.3977], ["Si", 0.1667, 0.8333, 0.3977], ["Si", 0.0, 0.0, 0.3977], ["Si", 0.1667, 0.3333, 0.3977], ["Si", 0.3333, 0.6667, 0.3977], ["Si", 0.3333, 0.1667, 0.3977], ["Si", 0.5, 0.5, 0.3977], ["Si", 0.6667, 0.8333, 0.3977], ["Si", 0.5, 1.0, 0.3977], ["Si", 0.6667, 0.3333, 0.3977], ["Si", 0.8333, 0.6667, 0.3977], ["Si", 0.8333, 0.1667, 0.3977], ["C", 0.1667, 0.6667, 0.3832], ["C", 0.3333, 0.0, 0.3832], ["C", 0.1667, 0.1667, 0.3832], ["C", 0.3333, 0.5, 0.3832], ["C", 0.5, 0.8333, 0.3832], ["C", 0.5, 0.3333, 0.3832], ["C", 0.6667, 0.6667, 0.3832], ["C", 0.8333, 0.0, 0.3832], ["C", 0.6667, 0.1667, 0.3832], ["C", 0.8333, 0.5, 0.3832], ["C", 0.0, 0.8333, 0.3832], ["C", 0.0, 0.3333, 0.3832], ["H", 0.1667, 0.6667, 0.3586], ["H", 0.3333, 0.0, 0.3586], ["H", 0.1667, 0.1667, 0.3586], ["H", 0.3333, 0.5, 0.3586], ["H", 0.5, 0.8333, 0.3586], ["H", 0.5, 0.3333, 0.3586], ["H", 0.6667, 0.6667, 0.3586], ["H", 0.8333, 0.0, 0.3586], ["H", 0.6667, 0.1667, 0.3586], ["H", 0.8333, 0.5, 0.3586], ["H", 0.0, 0.8333, 0.3586], ["H", 0.0, 0.3333, 0.3586], ["Si", 0.0004, 0.5035, 0.9999], ["Si", 0.1639, 0.831, 0.9986], ["Si", 0.0015, 0.0053, 0.003], ["Si", 0.1672, 0.3382, 0.0001], ["Si", 0.3329, 0.6729, 0.9988], ["Si", 0.3315, 0.1779, 0.9977], ["Si", 0.5017, 0.5086, 0.9996], ["Si", 0.6698, 0.8413, 0.0018], ["Si", 0.5034, 0.0031, 0.9993], ["Si", 0.6639, 0.3365, 0.9982], ["Si", 0.8353, 0.6694, 0.0001], ["Si", 0.8318, 0.1724, 0.0014], ["C", 0.1661, 0.6688, 0.0148], ["C", 0.3324, 0.0046, 0.0107], ["C", 0.1677, 0.1727, 0.0152], ["C", 0.3341, 0.5054, 0.0135], ["C", 0.5006, 0.8362, 0.0147], ["C", 0.5002, 0.3395, 0.0133], ["C", 0.6696, 0.6722, 0.014], ["C", 0.8344, 0.0064, 0.0157], ["C", 0.6648, 0.1715, 0.0145], ["C", 0.8324, 0.5016, 0.0137], ["C", 0.001, 0.8353, 0.0144], ["C", 0.0007, 0.3378, 0.0143], ["Si", 0.1665, 0.6668, 0.0576], ["Si", 0.3329, 0.0008, 0.0564], ["Si", 0.1675, 0.1682, 0.058], ["Si", 0.3334, 0.5009, 0.0573], ["Si", 0.4998, 0.8335, 0.0577], ["Si", 0.4998, 0.3341, 0.0571], ["Si", 0.6671, 0.6672, 0.0577], ["Si", 0.8332, 0.0012, 0.0584], ["Si", 0.6659, 0.1675, 0.0576], ["Si", 0.8329, 0.4998, 0.0574], ["Si", 0.0004, 0.8329, 0.0578], ["Si", 0.0003, 0.3342, 0.0578], ["C", 0.1667, 0.5, 0.0721], ["C", 0.3333, 0.8333, 0.0721], ["C", 0.1667, 1.0, 0.0721], ["C", 0.3333, 0.3333, 0.0721], ["C", 0.5, 0.6667, 0.0721], ["C", 0.5, 0.1667, 0.0721], ["C", 0.6667, 0.5, 0.0721], ["C", 0.8333, 0.8333, 0.0721], ["C", 0.6667, 1.0, 0.0721], ["C", 0.8333, 0.3333, 0.0721], ["C", 0.0, 0.6667, 0.0721], ["C", 0.0, 0.1667, 0.0721], ["Si", 0.1667, 0.5, 0.1155], ["Si", 0.3333, 0.8333, 0.1155], ["Si", 0.1667, 1.0, 0.1155], ["Si", 0.3333, 0.3333, 0.1155], ["Si", 0.5, 0.6667, 0.1155], ["Si", 0.5, 0.1667, 0.1155], ["Si", 0.6667, 0.5, 0.1155], ["Si", 0.8333, 0.8333, 0.1155], ["Si", 0.6667, 1.0, 0.1155], ["Si", 0.8333, 0.3333, 0.1155], ["Si", 0.0, 0.6667, 0.1155], ["Si", 0.0, 0.1667, 0.1155], ["C", 0.1667, 0.6667, 0.13], ["C", 0.3333, 0.0, 0.13], ["C", 0.1667, 0.1667, 0.13], ["C", 0.3333, 0.5, 0.13], ["C", 0.5, 0.8333, 0.13], ["C", 0.5, 0.3333, 0.13], ["C", 0.6667, 0.6667, 0.13], ["C", 0.8333, 0.0, 0.13], ["C", 0.6667, 0.1667, 0.13], ["C", 0.8333, 0.5, 0.13], ["C", 0.0, 0.8333, 0.13], ["C", 0.0, 0.3333, 0.13], ["Si", 0.1667, 0.6667, 0.1733], ["Si", 0.3333, 0.0, 0.1733], ["Si", 0.1667, 0.1667, 0.1733], ["Si", 0.3333, 0.5, 0.1733], ["Si", 0.5, 0.8333, 0.1733], ["Si", 0.5, 0.3333, 0.1733], ["Si", 0.6667, 0.6667, 0.1733], ["Si", 0.8333, 0.0, 0.1733], ["Si", 0.6667, 0.1667, 0.1733], ["Si", 0.8333, 0.5, 0.1733], ["Si", 0.0, 0.8333, 0.1733], ["Si", 0.0, 0.3333, 0.1733], ["C", 1.0, 0.5, 0.1876], ["C", 0.1667, 0.8333, 0.1876], ["C", 0.0, 0.0, 0.1876], ["C", 0.1667, 0.3333, 0.1876], ["C", 0.3333, 0.6667, 0.1876], ["C", 0.3333, 0.1667, 0.1876], ["C", 0.5, 0.5, 0.1876], ["C", 0.6667, 0.8333, 0.1876], ["C", 0.5, 1.0, 0.1876], ["C", 0.6667, 0.3333, 0.1876], ["C", 0.8333, 0.6667, 0.1876], ["C", 0.8333, 0.1667, 0.1876], ["Si", 1.0, 0.5, 0.2311], ["Si", 0.1667, 0.8333, 0.2311], ["Si", 0.0, 0.0, 0.2311], ["Si", 0.1667, 0.3333, 0.2311], ["Si", 0.3333, 0.6667, 0.2311], ["Si", 0.3333, 0.1667, 0.2311], ["Si", 0.5, 0.5, 0.2311], ["Si", 0.6667, 0.8333, 0.2311], ["Si", 0.5, 1.0, 0.2311], ["Si", 0.6667, 0.3333, 0.2311], ["Si", 0.8333, 0.6667, 0.2311], ["Si", 0.8333, 0.1667, 0.2311], ["C", 0.1667, 0.6667, 0.2455], ["C", 0.3333, 0.0, 0.2455], ["C", 0.1667, 0.1667, 0.2455], ["C", 0.3333, 0.5, 0.2455], ["C", 0.5, 0.8333, 0.2455], ["C", 0.5, 0.3333, 0.2455], ["C", 0.6667, 0.6667, 0.2455], ["C", 0.8333, 0.0, 0.2455], ["C", 0.6667, 0.1667, 0.2455], ["C", 0.8333, 0.5, 0.2455], ["C", 0.0, 0.8333, 0.2455], ["C", 0.0, 0.3333, 0.2455], ["H", 0.1667, 0.6667, 0.2701], ["H", 0.3333, 0.0, 0.2701], ["H", 0.1667, 0.1667, 0.2701], ["H", 0.3333, 0.5, 0.2701], ["H", 0.5, 0.8333, 0.2701], ["H", 0.5, 0.3333, 0.2701], ["H", 0.6667, 0.6667, 0.2701], ["H", 0.8333, 0.0, 0.2701], ["H", 0.6667, 0.1667, 0.2701], ["H", 0.8333, 0.5, 0.2701], ["H", 0.0, 0.8333, 0.2701], ["H", 0.0, 0.3333, 0.2701], ["Hf", 0.0733, 0.0581, 0.8055], ["O", 0.6006, 0.8242, 0.9091], ["O", 0.0037, 0.6569, 0.8452], ["O", 0.5071, 0.5103, 0.6672], ["Be", 0.87, 0.6988, 0.8308], ["Hf", 0.4967, 0.685, 0.749], ["O", 0.3253, 0.8313, 0.9103], ["O", 0.3245, 0.2132, 0.9611], ["Hf", 0.4209, 0.0055, 0.8158], ["O", 0.3235, 0.1726, 0.6666], ["O", 0.6201, 0.5253, 0.9093], ["O", 0.5798, 0.8848, 0.7683], ["O", 0.8702, 0.9596, 0.7223], ["O", 0.6301, 0.6831, 0.7814], ["Be", 0.1176, 0.8141, 0.825], ["O", 0.8954, 0.1216, 0.9156], ["O", 0.8266, 0.7454, 0.8621], ["O", 0.0017, 0.8086, 0.7266], ["O", 0.1714, 0.8336, 0.6649], ["Hf", 0.0082, 0.3406, 0.9326], ["O", 0.9974, 0.5061, 0.9616], ["O", 0.3286, 0.6888, 0.962], ["O", 0.8563, 0.0083, 0.8143], ["O", 0.9897, 0.8393, 0.8111], ["Hf", 0.6556, 0.8546, 0.8104], ["O", 0.178, 0.2689, 0.9061], ["O", 0.1493, 0.6676, 0.7201], ["Be", 0.6287, 0.0559, 0.7574], ["O", 0.6775, 0.4646, 0.7665], ["Be", 0.2815, 0.7833, 0.9445], ["Hf", 0.3686, 0.0286, 0.8858], ["O", 0.3864, 0.536, 0.8958], ["O", 0.0062, 0.3549, 0.731], ["O", 0.1128, 0.4764, 0.8979], ["O", 0.7117, 0.5703, 0.8221], ["O", 0.6876, 0.8547, 0.9639], ["Be", 0.677, 0.6495, 0.6805], ["O", 0.8434, 0.3503, 0.9118], ["O", 0.2346, 0.5676, 0.8421], ["O", 0.9824, 0.6449, 0.9094], ["O", 0.6845, 0.8077, 0.6655], ["O", 0.6543, 0.3367, 0.9606], ["Hf", 0.4148, 0.7358, 0.882], ["Be", 0.4861, 0.0244, 0.7003], ["Be", 0.0456, 0.6929, 0.7395], ["O", 0.0013, 0.6002, 0.7705], ["O", 0.1973, 0.9344, 0.8516], ["Be", 0.9802, 0.2639, 0.7612], ["O", 0.1644, 0.3447, 0.9619], ["O", 0.6788, 0.3396, 0.6661], ["O", 0.4827, 0.3504, 0.7261], ["O", 0.6253, 0.0241, 0.8196], ["O", 0.4182, 0.8962, 0.8564], ["O", 0.239, 0.8074, 0.8045], ["Hf", 0.8393, 0.2025, 0.8161], ["O", 0.8908, 0.8563, 0.9141], ["Hf", 0.0145, 0.8078, 0.8828], ["Hf", 0.3881, 0.1575, 0.7501], ["Hf", 0.8318, 0.4035, 0.763], ["O", 0.5828, 0.1116, 0.9058], ["Hf", 0.2143, 0.3834, 0.8626], ["O", 0.7429, 0.3233, 0.8123], ["O", 0.5123, 0.0993, 0.7723], ["O", 0.8266, 0.1356, 0.6665], ["O", 0.186, 0.1467, 0.7209], ["O", 0.5215, 0.9969, 0.9623], ["O", 0.9534, 0.317, 0.8524], ["O", 0.7133, 0.4079, 0.8688], ["O", 0.3105, 0.6459, 0.666], ["Hf", 0.5989, 0.561, 0.8607], ["Be", 0.6684, 0.5652, 0.7893], ["O", 0.0171, 0.9868, 0.6664], ["Hf", 0.6756, 0.0207, 0.9322], ["Be", 0.6413, 0.307, 0.8399], ["Hf", 0.9467, 0.4776, 0.8743], ["O", 0.0065, 0.0103, 0.9662], ["O", 0.3226, 0.6066, 0.7747], ["Be", 0.8489, 0.7975, 0.724], ["O", 0.8429, 0.6685, 0.9616], ["O", 0.8281, 0.1799, 0.9639], ["Be", 0.9928, 0.6515, 0.9464], ["O", 0.4849, 0.1683, 0.8454], ["O", 0.0361, 0.1494, 0.7672], ["Hf", 0.1683, 0.5914, 0.7995], ["O", 0.5588, 0.7286, 0.8478], ["O", 0.512, 0.531, 0.9615], ["O", 0.6212, 0.0656, 0.7208], ["O", 0.5235, 0.7889, 0.7092], ["Hf", 0.7031, 0.7142, 0.9344], ["O", 0.1482, 0.7963, 0.9606], ["O", 0.1719, 0.9884, 0.9059], ["Hf", 0.7174, 0.9788, 0.6959], ["Hf", 0.0473, 0.0619, 0.9246], ["Hf", 0.1229, 0.499, 0.6999], ["Be", 0.0259, 0.0869, 0.7352], ["Hf", 0.646, 0.3276, 0.9148], ["O", 0.9757, 0.4899, 0.6673], ["Hf", 0.3362, 0.3357, 0.6941], ["O", 0.5129, 0.9895, 0.6677], ["O", 0.4305, 0.2437, 0.9046], ["O", 0.3493, 0.0193, 0.7158], ["Hf", 0.375, 0.3739, 0.9286], ["O", 0.8064, 0.6321, 0.6662], ["O", 0.7967, 0.4599, 0.7191], ["Be", 0.6664, 0.4882, 0.7305], ["O", 0.1753, 0.3422, 0.6677], ["O", 0.4079, 0.4177, 0.8465], ["O", 0.268, 0.091, 0.7876], ["O", 0.795, 0.1838, 0.7673], ["Be", 0.4154, 0.6581, 0.6906], ["O", 0.6919, 0.654, 0.7185], ["O", 0.0104, 0.3732, 0.791], ["Be", 0.8097, 0.4659, 0.6824], ["O", 0.1267, 0.1994, 0.8376], ["O", 0.3375, 0.5215, 0.7137], ["Hf", 0.1461, 0.9535, 0.6942]]}, "definitions": "The barrier for holes is the channel's valence edge less the insulator's, and that for electrons is the insulator's conduction edge less the channel's. By our own rule, the glass's valence edge passes over one filled level for every 20 anions, which in oxides usually puts it 0.2 to 0.7 eV under the highest, and with nitrogen can put it further. Its conduction edge passes over up to as many empty levels that are spread over fewer than ten atoms.", "run_times": ["r²SCAN and HSE06 on the channel's crystal (8 atoms): 8 s on 16 vCPUs (Intel Xeon).", "melt, quench and vibrations of the glass with PET-MAD, 6 runs (112 atoms): 1,056 to 1,323 s each on 4 vCPUs (Intel Xeon).", "r²SCAN relaxation of the glass in the DFT code, 6 runs (112 atoms): 329 to 565 s each on 16 vCPUs (Intel Xeon).", "levels of the glass in the DFT code, once with HSE06 and twice with dielectric-dependent PBE0, 6 runs (112 atoms): 555 to 1,049 s each on 16 vCPUs (Intel Xeon).", "melt and quench of the insulator on the channel with PET-MAD, 10 runs (284 atoms): 1,128 to 2,516 s each on 16 vCPUs (AMD EPYC).", "r²SCAN relaxation of the stack in the DFT code, 10 runs (380 atoms): 295 to 687 s each on 16 vCPUs (Intel Xeon)."]}